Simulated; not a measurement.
{"formula": "CaMg2N2", "space_group": "P-3m1", "property": "electric field gradients and quadrupole couplings", "method": {"name": "r²SCAN", "program": "dft", "known_error": "In our tests on 74 crystals, 83 quadrupole couplings of various elements lay typically 10% from the measured ones, and within 25% four times in five, though small ones can be far off."}, "notes": ["The gradients are for atoms at rest. Vzz is the tensor's principal value of largest size. A coupling is the size of eQVzz/h, for the isotope's tabulated quadrupole moment Q (Stone, IAEA, INDC(NDS)-0833, 2021).", "The remaining notes are on the crystal's structure and ground state.", "The gap in r²SCAN is typically 20 to 30% too narrow, by our tests."], "structure": {"cell": {"a": 3.53, "c": 6.055}, "sites": [["Ca", "1a", 0, 0, 0], ["Mg", "2d", "1/3", "2/3", 0.3598], ["N", "2d", "1/3", "2/3", 0.733]], "relaxed_in": "r²SCAN", "starting_structure": "a calculated one from the Materials Project"}, "values": {"sites": {"Ca": {"Vzz_1e21_V_per_m2": -1.14, "asymmetry": 0.0, "isotope": "43Ca", "quadrupole_coupling_size_MHz": 1.13, "highest_NQR_line_MHz": 0.241}, "Mg": {"Vzz_1e21_V_per_m2": 1.55, "asymmetry": 0.0, "isotope": "25Mg", "quadrupole_coupling_size_MHz": 7.46, "highest_NQR_line_MHz": 2.24}, "N": {"Vzz_1e21_V_per_m2": 0.74, "asymmetry": 0.0, "Vzz_axis": "along c (towards a neighbouring Mg)", "isotope": "14N", "quadrupole_coupling_size_MHz": 0.365, "highest_NQR_line_MHz": 0.273}}}, "ground_state": {"method": "r²SCAN", "program": "dft", "energy_above_hull_meV_per_atom": 0, "magnetic_order": "none"}, "notes_on_the_results": {"notes": ["By Löwdin's projections, N's p orbital along the axis of Vzz holds 1.60 electrons, and the two across it 1.62 each on average. These counts move charge from anions to cations, so they compare only between sites with like neighbours, and to about 0.03 electron. So small an imbalance says little about the gradient."]}, "run_times": {"this_property": ["r²SCAN single point with electric field gradients (5 atoms, 648 k-points): 3 s on 4 vCPUs (Intel Xeon).", "r²SCAN single point (5 atoms, 648 k-points): 3 s on 4 vCPUs (AMD EPYC).", "Together these used 24 vCPU-seconds."]}}